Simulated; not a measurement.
{"formula": "BaSr2Zn2Si2", "space_group": "R-3m", "property": "orbital make-up of the electronic states", "method": {"name": "r²SCAN+rVV10, with Löwdin's projections of the states", "program": "our DFT code", "known_error": "In our tests on 61 crystals, our DFT code and VASP agreed within 0.05 eV on a centre and 1 point on a share nine times in ten, but another choice of orbitals often changes a share by 10 to 60% of itself, and typically moves a centre by 0.1 eV, or by 0.3 for an early metal's d and 0.7 for a metal's p."}, "notes": ["Our DFT code projects the states on free atoms' orbitals, made orthogonal by Löwdin's method, and our own script averages over energy, so counts and shares are approximate.", "A shell's centre is the mean energy of the middle 80% of its filled states, over all its element's atoms, and its marks are the means around their 10% and 90% points. Its count includes its share of the bonds, so a formally empty shell has one too.", "In our tests against measurement (in arXiv:1505.05245 and arXiv:2007.11150), r²SCAN put the d states of Zn and Cd 1.6 to 3.2 eV too high.", "Energies are from the Fermi level, and states are counted down to −17 eV. A shell may have gaps between its marks, so its centre is a mean and needn't be a level. Weight in a distant band can pull a mark far out, and the centre too.", "Densities of states are of both spins, and are converged to about 5%, except beside narrow peaks and in dips. Those at the Fermi level are averaged over about 0.1 eV, so beside a steep edge they take in its tail.", "The rest of the states lies in shells that aren't named, such as most elements' outer s, or in no orbital, as between the atoms. Most metals' empty p shells aren't projected on, so their neighbours' counts and shares take in part of that weight.", "The empty d shells of Ba and Sr are projected on for the shares, and not for the counts.", "The d shells of Ba and Sr are wide enough to take in part of the neighbours' states, so their weight at the Fermi level can be too high.", "These states are calculated without spin–orbit coupling, which would split Ba 5p."], "caution": "The crystal's structure or ground state is in some doubt; see the notes after the results.", "values": {"filled_shells": {"Ba 5p": {"electrons_per_atom": 6.0, "centre_eV": -13.72, "lower_mark_eV": -14.0, "upper_mark_eV": -13.3}, "Zn 3d": {"electrons_per_atom": 10.0, "centre_eV": -7.51, "lower_mark_eV": -7.8, "upper_mark_eV": -7.2}, "Si 3p": {"electrons_per_atom": 4.2, "centre_eV": -2.06, "lower_mark_eV": -5.1, "upper_mark_eV": -0.7}}, "states_at_the_fermi_level_per_eV_per_atom": 0.31, "mean_states_per_eV_per_atom_in_ranges_from_the_fermi_level": {"−1.5 to 0 eV": 0.56, "−0.3 to 0 eV": 0.38, "0 to 0.3 eV": 0.42, "0 to 1.5 eV": 0.59}, "shares_at_the_fermi_level_percent": {"Sr 4d": 39, "Ba 5d": 25, "Si 3p": 12, "the rest": 23}, "states_at_the_fermi_level_per_eV_per_atom_of_its_element": {"Ba 5d": 0.55, "Sr 4d": 0.43, "Zn 3d": 0.005, "Si 3p": 0.13}}, "structure": {"cell": {"a": 4.297, "c": 39.091}, "sites": [["Ba", "3a", 0, 0, 0], ["Sr", "6c", 0, 0, 0.118], ["Zn", "6c", 0, 0, 0.3965], ["Si", "6c", 0, 0, 0.2701]], "relaxed_in": "r²SCAN+rVV10", "starting_structure": "a calculated one from the Alexandria database"}, "ground_state": {"method": "r²SCAN+rVV10", "program": "our DFT code", "energy_above_hull_meV_per_atom": 42, "magnetic_order": "ferromagnetic", "kind_of_order_is_decided_in_this_method": false}, "notes_on_the_results": {"notes": ["Within 1.5 eV of the Fermi level the density of states, per eV and atom and averaged over about 0.1 eV, is highest (0.94) at −1.40 eV. It stays above half of that from −2.43 to −0.88 eV, which reaches beyond those 1.5 eV. Within 1.5 eV of the Fermi level it is lowest (0.27) at −0.75 eV.", "The remaining notes are on the crystal's structure and ground state.", "The magnetic order is undecided, since no order with opposed spins was tried. DFT often gives a metal weak moments that the real one lacks, so this one's may not be real."]}, "run_times": {"this_property": ["Our DFT code, r²SCAN+rVV10 single point with density of states, 4 runs (7 atoms, 18×18×18 k-mesh for the density of states, spin-polarised): from 92 s (10×10×10 k-mesh) to 2.6 min (15×15×15 k-mesh) on 16 vCPUs (AMD EPYC), summing to 8.4 min.", "Of these, the runs added for the analysis of the shells (methods run: r²SCAN+rVV10) used 68 vCPU-minutes.", "Of these, the runs added for the analysis of the Fermi level (methods run: r²SCAN+rVV10) used 66 vCPU-minutes.", "A calculation may also rest on runs that weren't added for it."]}}